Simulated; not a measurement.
{"formula": "TiNbGeC", "space_group": "P-6m2", "property": "orbital make-up of the electronic states", "method": {"name": "r²SCAN, with Löwdin's projections of the states", "program": "our DFT code", "known_error": "In our tests on 61 crystals, our DFT code and VASP agreed within 0.05 eV on a centre and 1 point on a share nine times in ten, but another choice of orbitals often changes a share by 10 to 60% of itself, and typically moves a centre by 0.1 eV, or by 0.3 for an early metal's d and 0.7 for a metal's p."}, "notes": ["Our DFT code projects the states on free atoms' orbitals, made orthogonal by Löwdin's method, and our own script averages over energy, so counts and shares are approximate.", "A shell's centre is the mean energy of the middle 80% of its filled states, over all its element's atoms, and its marks are the means around their 10% and 90% points. Its count includes its share of the bonds, so a formally empty shell has one too.", "Energies are from the Fermi level, and states are counted down to −17 eV. A shell may have gaps between its marks, so its centre is a mean and needn't be a level. Weight in a distant band can pull a mark far out, and the centre too.", "Densities of states are of both spins, and are converged to about 5%, except beside narrow peaks and in dips. Those at the Fermi level are averaged over about 0.1 eV, so beside a steep edge they take in its tail.", "The rest of the states lies in shells that aren't named, such as most elements' outer s, or in no orbital, as between the atoms. Most metals' empty p shells aren't projected on, so their neighbours' counts and shares take in part of that weight."], "structure": {"cell": {"a": 3.126, "c": 13.029}, "sites": [["Ti", "2g", 0, 0, 0.3429], ["Nb", "2h", "1/3", "2/3", 0.1602], ["Ge", "1a", 0, 0, 0], ["Ge", "1d", "1/3", "2/3", 0.5], ["C", "2i", "2/3", "1/3", 0.2572]], "relaxed_in": "r²SCAN", "starting_structure": "a calculated one from the Open Quantum Materials Database"}, "values": {"filled_shells": {"Ti 3d": {"electrons_per_atom": 2.9, "centre_eV": -2.8, "lower_mark_eV": null, "upper_mark_eV": -0.4}, "Nb 4d": {"electrons_per_atom": 4.1, "centre_eV": -3.43, "lower_mark_eV": null, "upper_mark_eV": -0.7}, "Ge 4s": {"electrons_per_atom": 1.4, "centre_eV": -8.95, "lower_mark_eV": -11.0, "upper_mark_eV": -4.9}, "Ge 4p": {"electrons_per_atom": 2.8, "centre_eV": -3.39, "lower_mark_eV": null, "upper_mark_eV": -1.4}, "C 2p": {"electrons_per_atom": 3.3, "centre_eV": -4.23, "lower_mark_eV": -5.7, "upper_mark_eV": -2.9}}, "states_at_the_fermi_level_per_eV_per_atom": 0.62, "mean_states_per_eV_per_atom_in_ranges_from_the_fermi_level": {"−1.5 to 0 eV": 0.33, "−0.3 to 0 eV": 0.52, "0 to 0.3 eV": 0.56, "0 to 1.5 eV": 0.57}, "shares_at_the_fermi_level_percent": {"Nb 4d": 44, "Ti 3d": 36, "Ge 4p": 12, "C 2p": 3, "Ge 4s": 1, "the rest": 2}, "states_at_the_fermi_level_per_eV_per_atom_of_its_element": {"Ti 3d": 0.9, "Nb 4d": 1.09, "Ge 4s": 0.037, "Ge 4p": 0.3, "C 2p": 0.084}}, "ground_state": {"method": "r²SCAN", "program": "our DFT code", "energy_above_hull_meV_per_atom": 31, "magnetic_order": "none"}, "notes_on_the_results": {"notes": ["Part of Ti 3d lies far down, among the s bands, which pull its lower mark down to −7.2 eV, so that isn't given as a value.", "Part of Nb 4d lies far down, among the s bands, which pull its lower mark down to −8.4 eV, so that isn't given as a value.", "Part of Ge 4p lies far down, among the s bands, which pull its lower mark down to −7.3 eV, so that isn't given as a value.", "Within 1.5 eV of the Fermi level the density of states, per eV and atom and averaged over about 0.1 eV, is highest (0.70) at +1.05 eV. Within 1.5 eV of the Fermi level it is lowest (0.23) at −0.60 eV."]}, "run_times": {"this_property": ["Our DFT code, r²SCAN single point with density of states (8 atoms, 507 k-points, 2,880-point k-mesh for the density of states): 45 s on 4 vCPUs (AMD EPYC)."]}}